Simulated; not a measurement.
{"formula": "Sr3TeSe2", "space_group": "Immm", "property": "Seebeck coefficient against doping and temperature", "of": {"carriers": "electrons"}, "method": {"name": "Boltzmann equation at a constant relaxation time, on HSE06's bands with spin–orbit coupling, as our own script fitted them to its levels and r²SCAN's", "program": "The DFT code and BoltzTraP2 26.3.1", "known_error": "In our only tests with gaps over 1 eV in r²SCAN, on three oxides and TiCoSb, whose gaps reach 2.2 eV, it fell short of all 14 measured coefficients, typically by a third."}, "notes": ["BoltzTraP2 interpolated the bands from 317 k-points that symmetry leaves distinct, and misses further points near the edges by about 1 meV.", "Each mass is that of one parabolic band with as many electrons and the same conductivity or Seebeck coefficient.", "The values without an axis are for grains of all orientations side by side.", "While one sign of carrier conducts, the coefficient depends on how the relaxation time changes with energy, and not on its length. The second set of values has scattering in proportion to the density of states, which in doped crystals missed measurements by more, nearly always falling short, and sometimes had the wrong sign.", "The highest power factor is sought among the dopings of 10¹⁷ to 10²¹ per cm³ that give the coefficient the carriers' own sign, and leave the Fermi level within 0.5 eV of the gap.", "Doping only moves the Fermi level in the static crystal's bands, which is crude at 10²¹ per cm³. Phonon drag and polarons are left out, and whether the crystal can be so doped or so heated isn't calculated.", "The remaining notes are on the crystal's structure and ground state.", "The gap in r²SCAN+rVV10 is typically 20 to 30% too narrow, by our tests.", "With spin–orbit coupling a gap in r²SCAN+rVV10 is usually too narrow, so it needn't be nearer the real one than the gap without."], "caution": "The crystal's structure or ground state is in some doubt; see the notes after the results.", "values": {"net_doping_per_cm3": [1e+18, 1e+19, 1e+20, 1e+21], "seebeck_coefficient_microvolt_per_K": {"300 K": [-481, -287, -117, -28], "600 K": [-573, -376, -188, -56], "900 K": [-626, -428, -235, -82]}, "seebeck_coefficient_with_scattering_by_density_of_states_microvolt_per_K": {"300 K": [-420, -231, -81, -14], "600 K": [-520, -324, -145, -33], "900 K": [-576, -379, -191, -51]}, "seebeck_coefficient_by_axis_microvolt_per_K": {"a": {"300 K": [-487, -292, -120, -28], "600 K": [-578, -381, -192, -56], "900 K": [-630, -433, -240, -81]}, "b": {"300 K": [-473, -280, -114, -26], "600 K": [-570, -373, -188, -53], "900 K": [-625, -427, -235, -79]}, "c": {"300 K": [-485, -290, -116, -29], "600 K": [-571, -374, -184, -58], "900 K": [-621, -423, -230, -85]}}, "conductivity_over_relaxation_time_1e18_per_ohm_m_s": {"300 K": [0.075, 0.75, 7.3, 62], "600 K": [0.072, 0.72, 7.1, 62], "900 K": [0.07, 0.69, 6.8, 62]}, "conductivity_over_relaxation_time_by_axis_1e18_per_ohm_m_s": {"a": {"300 K": [0.07, 0.71, 7.2, 67], "600 K": [0.071, 0.71, 7.1, 67], "900 K": [0.07, 0.7, 7.0, 66]}, "b": {"300 K": [0.085, 0.84, 7.9, 68], "600 K": [0.079, 0.79, 7.6, 68], "900 K": [0.075, 0.75, 7.4, 67]}, "c": {"300 K": [0.068, 0.69, 6.9, 52], "600 K": [0.067, 0.67, 6.5, 53], "900 K": [0.063, 0.63, 6.2, 53]}}, "fermi_level_above_the_conduction_band_bottom_eV": {"300 K": [-0.08, -0.01, 0.08, 0.37], "600 K": [-0.21, -0.09, 0.05, 0.37], "900 K": [-0.37, -0.19, 0.01, 0.36]}, "conductivity_mass_in_electron_masses": {"300 K": [0.38, 0.38, 0.39, 0.45], "600 K": [0.39, 0.39, 0.4, 0.45], "900 K": [0.41, 0.41, 0.41, 0.45]}, "seebeck_mass_in_electron_masses": {"300 K": [0.91, 0.92, 0.94, 0.92], "600 K": [0.93, 0.93, 0.93, 0.94], "900 K": [0.93, 0.93, 0.93, 0.95]}, "highest_power_factor_over_relaxation_time_1e10_W_per_m_K2_s": {"300 K": 10, "600 K": 27, "900 K": 46}, "doping_at_that_power_factor_per_cm3": {"300 K": 8e+19, "600 K": 2e+20, "900 K": 4e+20}, "seebeck_coefficient_at_that_power_factor_microvolt_per_K": {"300 K": -131, "600 K": -141, "900 K": -140}, "gap_of_these_bands_eV": 2.49}, "structure": {"cell": {"a": 4.504, "b": 6.409, "c": 13.557}, "sites": [["Sr", "2a", 0, 0, 0], ["Sr", "4i", 0, 0, 0.3231], ["Te", "2d", 0.5, 0, 0.5], ["Se", "4j", 0.5, 0, 0.1651]], "relaxed_in": "r²SCAN+rVV10", "starting_structure": "a calculated one from the Alexandria database"}, "ground_state": {"method": "r²SCAN+rVV10", "program": "dft", "energy_above_hull_meV_per_atom": 22, "magnetic_order": "none"}, "notes_on_the_results": {"notes": ["The bands are r²SCAN's, corrected by a fit to HSE06's own levels at 45 k-points. Near the edges the fit misses a point that is left out of it by about 2 meV, on average.", "The bands have a gap of 2.49 eV, against a gap of 2.14 eV in r²SCAN with spin–orbit coupling.", "Within 0.3 eV of their bottom, the conduction bands have minima at the zone-boundary point k = (0.5, 0, 0.5) (2 valleys) and at the zone-boundary point k = (0, 0, 1) (one valley, 0.02 eV higher). Here k is in the reciprocal axes of the conventional cell. Valleys with a barrier of under 15 meV between them count as one.", "The remaining notes are on the crystal's structure and ground state.", "Another structure of this formula, one from OQMD in space group P-3m1, lies 7 meV per atom below the crystal."]}, "run_times": {"this_property": ["r²SCAN single point, 2 runs (6 atoms): 6 s (48 k-points) and 11 s (192 k-points) on 4 vCPUs (AMD EPYC).", "r²SCAN single point with band energies, 3 runs (6 atoms, 48 k-points): from 7 s (bands at 10 k-points) to 10 s (bands at 32 k-points) on 4 vCPUs (AMD EPYC), summing to 25 s.", "r²SCAN+SOC single point with band energies, 3 runs (6 atoms, 48 k-points): from 13 s (bands at 42 k-points) to 46 s (bands at 175 k-points) on 16 vCPUs (Intel Xeon), summing to 1.7 min.", "r²SCAN+SOC single point with band energies, 3 runs (6 atoms, 48 k-points): from 14 s (bands at 11 k-points) to 23 s (bands at 2 k-points) on 4 vCPUs (Intel Xeon), summing to 51 s.", "Gaussian-process model of a hybrid's correction to the bands, 3 runs: 1 s each on 4 vCPUs (AMD EPYC), summing to 3 s.", "HSE06+SOC single point with band energies, 2 runs (6 atoms, 32 k-points, light settings): 91 s (bands at 19 k-points) and 2.9 min (bands at 15 k-points) on 16 vCPUs (Intel Xeon).", "BoltzTraP2, band interpolation and Boltzmann transport (6 atoms, 7 bands, 317 irreducible k-points): 4 s on 4 vCPUs (AMD EPYC).", "BoltzTraP2, band interpolation and search for valleys (6 atoms, 7 bands, 317 irreducible k-points): 2 s on 4 vCPUs (AMD EPYC).", "Together these used 1.8 vCPU-hours."]}}